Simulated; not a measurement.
{"formula": "RaAl2Si2O8", "space_group": "P-3", "property": "spin–orbit splittings at the band edges", "method": {"name": "r²SCAN with spin–orbit coupling", "program": "dft", "known_error": "In our tests on 11 semiconductors with no atom heavier than tellurium, r²SCAN's split-off energies were typically 5% under the measured ones (in Carrier and Wei, arXiv:cond-mat/0403409), while its gaps are usually too narrow, and its spin splittings have had only one test against measurement (Sakano et al., arXiv:1205.3005)."}, "notes": ["The bands, and so the gap, were made self-consistent with spin–orbit coupling, with no atom moved.", "The crystal has an inversion, which with time reversal keeps every level twofold, so no band's spins are split.", "The remaining notes are on the crystal's structure and ground state.", "Nearly all the compounds of Ra from which the hull is built are copies of like elements' compounds, so a missing competing phase is likelier than usual.", "The gap in r²SCAN is typically 20 to 30% too narrow, by our tests."], "values": {"r²SCAN_gap_without_the_coupling_eV": 5.32, "r²SCAN_gap_with_the_coupling_eV": 5.32, "valence_top_at": "A", "conduction_bottom_at": "Γ", "valence_spin_splitting_meV": 0, "valence_spin_splitting_coefficient_α_eV_Å": 0, "conduction_spin_splitting_meV": 0, "conduction_spin_splitting_coefficient_α_eV_Å": 0}, "structure": {"cell": {"a": 5.35, "c": 7.894}, "sites": [["Ra", "1a", 0, 0, 0], ["Al", "2d", "1/3", "2/3", 0.297], ["Si", "2d", "1/3", "2/3", 0.7141], ["O", "2d", "1/3", "2/3", 0.5128], ["O", "6g", 0.0108, 0.4579, 0.7908]], "relaxed_in": "r²SCAN", "starting_structure": "a guess, made by putting other elements into another crystal's structure, with its cell estimated from like compounds, by learned potentials and a fit to DFT's volumes"}, "ground_state": {"method": "r²SCAN", "program": "dft", "energy_above_hull_meV_per_atom": 0, "magnetic_order": "none"}, "notes_on_the_results": {"notes": ["Without the coupling, neither edge is a threefold level that lies clear of the other bands, so no split-off energy is given."]}, "run_times": {"this_property": ["r²SCAN+SOC single point with band energies (13 atoms, 48 k-points, with a search for the band edges over many further k-points): 1.7 min on 16 vCPUs (Intel Xeon)."]}}